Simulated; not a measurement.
{"film": "amorphous In–Zn oxide (In:Zn = 1:2)", "defect": "one added H", "series": "Added H atoms in amorphous In–Zn oxide (In:Zn = 1:2), from site to site", "method": "Plane-wave PAW DFT in our DFT code, at the one k-point (¼, ¼, ¼) and at the film's own fixed lattice. r²SCAN found the structures, with the middle of a smooth cutoff at 330 eV in the searches and then at 540 eV. HSE06, DD-PBE0 and HISS are single points at those structures, at 510 eV. DD-PBE0 has 1/ε∞ = 0.249 of exact exchange, by the film's calculated ε∞, and HISS is a double range-separated hybrid. An even number of electrons was relaxed without spin, and then tested for a lower magnetic state in r²SCAN, but in the hybrids only at saddles with a narrow gap. \"HSE06, relaxed\" is no single point, but has each structure converged again in HSE06. At each charge DFT relaxed starting structures about the site, and for a full shell that stayed there a learned potential proposed more. The lowest form at the site was taken, which needn't be the lowest in the cell. Where hops were searched, it then settled, step by step, into any lower minimum that it reaches with its electrons kept, either over less than 0.2 eV or, if that minimum is no hop away, by a way no higher than its lowest hop. Values are for the settled form unless they say otherwise. H was searched throughout one sphere, of radius 3.5 Å about an O, so its forms lie at different places. At +1 it's a hydroxyl. At −1 it was searched as H⁻ on metal, and separately as a hydroxyl beside two electrons that metals trap within 4.2 Å of the H, and a level takes the lower of those in each method unless it says otherwise. That second search mostly began by drawing two metals together as the O between them made way. It had no learned potential, hops or settling, so how fast its form arises is unknown, and charge 0 wasn't started from it. A hop moves an O or H by over 1.5 Å to another site, or changes what an H is bonded to. It keeps any trapped electrons at every minimum and saddle on its way, and in r²SCAN has a barrier back of at least 0.15 eV. Its barrier is r²SCAN's highest saddle over the start, with no zero-point energy or correction for images. Where it has several, those within 0.1 eV of that one were tested too, and some lower ones, as where its prefactor is large. Its rate adds the waiting time over any of them that lengthens the wait by a quarter or more in some method. An untested one may still be the slowest. A rate is along that one way, and counts no time in any minimum but the start. A hop's end may fall further. A single hop may be undone, so these aren't the activation energies of diffusion. Climbing-image nudged elastic bands (NEBs) ran towards the likeliest neighbouring minima. A saddle was sought at each hump, and any that converged was relaxed down both sides, until saddles, or NEBs with no hump, joined the two ends, or a few rounds had run. The lowest hops found are given, with each sort of end in turn. Rates are from harmonic transition-state theory with quantum modes and no thermal expansion, times Skodje and Truhlar's tunnelling factor for a parabolic barrier. A prefactor is one saddle's rate divided by exp(−barrier/kT), so it includes the zero-point energy, which the barrier leaves out. Every method's rate has r²SCAN's prefactor, in which any other mode within 15 cm⁻¹ of zero counts as 15. The modes are the whole cell's, at the lower cutoff. Structures and charges are r²SCAN's. In, Ga and Zn count as bonded to O within 2.65, 2.35 and 2.5 Å, and to H within 2.45, 2.2 and 2.25. A bond to O is broken or made if it passes that by 0.15 Å on both sides. Coordinates are in Å from the O, the vacant site, the H or the middle of two H.", "film's_making": "The film is modelled by 7 cubic, periodic and stoichiometric cells of 156 atoms, with no surface and no hydrogen of their own. A learned potential cooled each from a melt, at 10 K/ps from 1,900 to 700 K, at no pressure. 1 more of this film's cells was dropped for beginning to crystallise. r²SCAN relaxed the cells to zero pressure, though a cube keeps a shear stress of about 1 GPa, and aged them: it put a vacancy (neutral, and +2) or a proton at each O, or a hydride beside each metal atom, relaxed, undid that and relaxed again, and kept any form that was over 0.04 eV lower with no O–O or metal–metal bond. A wider search can still find lower ones. A sputtered or ALD film isn't made so, and its structure may differ.", "known_errors": "At 34 sites r²SCAN's search was repeated with twice the effort and another seed. Of their 50 lowest barriers, 37 stayed within 0.05 eV. The rest moved by a median of 24%, and three several-fold, mostly as the defect began in another form. At the full cutoff and with opposite finite differences, 12 hops' r²SCAN prefactors moved by 0.08 of a decade (root mean square; 20%), but the harmonic approximation itself wasn't tested. Converged again in cells eight times as large, in r²SCAN at the lower cutoff, 61 barriers moved by 0.10 eV (root mean square; 12% of their mean), and most where the defect rearranges the film widely. Nine more had saddles whose filled level lay over r²SCAN's conduction edge or within 0.3 eV of it, and at least four of those ionised. Even with their electrons kept at the defect, the nine fell by 25% on average (17% in HSE06 at those structures), and two by over 75%. At the same structures, 31 r²SCAN barriers differed in VASP by 0.05 eV (root mean square; 6%). Against the RPA at the same structures, 36 barriers of defects with H were on average 12% lower in r²SCAN, and 7 to 8% in HSE06 and DD-PBE0, while HISS's scattered by 12%. For 24 of bare vacancies, the root mean square difference was 5% in HSE06 and DD-PBE0, 10% in r²SCAN and 14% in HISS. ", "lab_check": "We found no measurement of single hops in a film, or of H⁻'s, so only H⁺'s long-range diffusion was tested. For H⁺ in crystalline In₂O₃, HSE06's diffusivity at 450 °C was 6 times the measured one, within our bar of 30 times, but its activation energy was 44% (0.21 eV) too high, which misses our bar of 25%. In amorphous InGaZnO₄, HSE06's diffusivity (a geometric mean of eight cells) was off from four measured ones by a factor of 12 (from the logarithms' root mean square), within the bar of 30, being about 12 times too low at 100 °C and 19 times too high at 400. Its activation energy was 54% (0.44 eV) over the slope through those four, which misses the bar of 25%, and the other methods' were 46 to 68% over. The search was widened after the first comparison, in which HSE06 had a factor of 14 and 61%. The four are from one study, by way of a later paper's figure, of films rich in H whose ratio we took to be 1:1:1, and don't lie on one line: deuterium's slope up to 200 °C is 0.89 eV, and H's from 300 °C is 1.29. In crystalline ZnO, where we set no bar as measured slopes disagree, HSE06's diffusivity at 300 °C was about 85 times two measured ones, which traps may lower. Models of films' anneals and transistors' drift that were built on like calculations have missed their tests against measurements.", "cell": {"atoms": "In24 Zn48 O84", "side_Å": 12.48, "film's_density_g/cm³": 6.17}, "site": "cell 4, site 88, an O that was chosen at random, apart from its cell's others", "charges": [{"charge": "+1", "start": {"hydrogen_is": "a hydroxyl", "hydrogen": [{"nearest_O_Å": 0.973, "next_O_Å": 1.93, "between_those_O_Å": 2.9, "nearest_O's_metals": "In at 2.22 Å (6 O), In at 2.26 Å (6 O), Zn at 2.29 Å (5 O)", "Bader_charge_e": 0.57}]}, "search": "18 relaxations at neighbouring places, 37 NEBs and 49 saddles, after pooling with another search in this cell", "hops": [{"hop": "the proton moves to another O", "saddles_on_the_way": 3, "at_the_highest": "a rearrangement on the way", "H_moves_Å": [4.25], "film's_change": {"furthest_move": "Zn by 0.64 Å", "move_over_0.5_Å": "2 Zn", "bonds_broken": "1 In–O and 2 Zn–O", "bonds_made": "2 Zn–O"}, "saddle": {"its_unstable_mode_moves_most": "H", "hydrogen": [{"nearest_O_Å": 0.982, "next_O_Å": 1.96, "between_those_O_Å": 2.87, "nearest_O's_metals": "Zn at 2.02 Å (4 O), In at 2.11 Å (5 O)", "Bader_charge_e": 0.59}], "atoms_within_3.5_Å_of_the_moving_H_xyz": "H 0.00 0.00 0.00; O -0.36 0.88 0.25; O 0.27 -1.50 -1.23; Zn 0.62 -0.77 2.11; O 2.08 -0.61 0.88; In 0.26 0.29 -2.32; In -2.11 0.64 1.41; Zn 0.41 2.72 -0.11; Zn 2.20 -1.41 -0.97; O -1.86 0.10 -2.43; O -0.16 -2.73 1.47; Zn 2.76 1.17 0.96; O 0.94 2.32 -1.95; O -1.18 -0.71 2.89; O 1.00 1.16 3.01; O 2.41 0.01 -2.50", "imaginary_wavenumber_cm⁻¹": 110}, "end": {"hydrogen_is": "a hydroxyl", "hydrogen": [{"nearest_O_Å": 0.988, "next_O_Å": 1.77, "between_those_O_Å": 2.75, "nearest_O's_metals": "Zn at 2.04 Å (4 O), In at 2.15 Å (5 O), In at 2.37 Å (6 O)", "Bader_charge_e": 0.59}]}, "end_over_the_start_eV": {"r²SCAN": 0.52, "HSE06": 0.48, "DD-PBE0": 0.48, "HISS": 0.39, "HSE06, relaxed": 0.47}, "barrier_eV": {"r²SCAN": 0.74, "HSE06": 0.69, "DD-PBE0": 0.69, "HISS": 0.62, "HSE06, relaxed": 0.69}, "barrier's_range_across_methods": {"eV": 0.12, "percent_of_their_mean": 17}, "zero-point_change_eV": 0.01, "rates": {"100 °C": {"prefactor_THz": 24.0, "log10_of_the_rate_per_second": {"r²SCAN": 3.4, "HSE06": 4.0, "DD-PBE0": 4.0, "HISS": 5.0, "HSE06, relaxed": 4.1}, "range_in_decades": 1.6, "H's_rate_over_D's": 1.1}, "250 °C": {"prefactor_THz": 26.0, "log10_of_the_rate_per_second": {"r²SCAN": 6.3, "HSE06": 6.8, "DD-PBE0": 6.7, "HISS": 7.4, "HSE06, relaxed": 6.8}, "range_in_decades": 1.1, "H's_rate_over_D's": 1.1}, "400 °C": {"prefactor_THz": 27.0, "log10_of_the_rate_per_second": {"r²SCAN": 7.9, "HSE06": 8.3, "DD-PBE0": 8.2, "HISS": 8.8, "HSE06, relaxed": 8.3}, "range_in_decades": 0.9, "H's_rate_over_D's": 1.1}}}, {"hop": "the proton moves to another O", "saddles_on_the_way": 3, "H_moves_Å": [4.04], "film's_change": {"furthest_move": "Zn by 0.59 Å", "move_over_0.5_Å": "1 Zn", "bonds_broken": "1 In–O", "bonds_made": "1 Zn–O"}, "saddle": {"its_unstable_mode_moves_most": "H", "hydrogen": [{"nearest_O_Å": 1.18, "next_O_Å": 1.29, "between_those_O_Å": 2.46, "nearest_O's_metals": "Zn at 2.05 Å (4 O), In at 2.10 Å (5 O), Zn at 2.22 Å (5 O)", "Bader_charge_e": 0.6}], "atoms_within_3.5_Å_of_the_moving_H_xyz": "H 0.00 0.00 0.00; O -0.18 1.03 0.55; O 0.31 -0.99 -0.77; In 0.37 0.68 -2.09; Zn 0.66 -0.22 2.18; O 2.28 -0.25 1.16; Zn 2.31 -1.07 -0.67; In -1.99 1.02 1.63; O -1.74 0.47 -2.21; O -0.09 -2.28 1.82; Zn 0.48 2.94 0.22; Zn -1.59 -1.51 -2.24; In -0.02 -3.17 -0.03; O 1.04 2.69 -1.66; O 2.50 0.34 -2.22; O -1.00 -0.21 3.26", "imaginary_wavenumber_cm⁻¹": 886}, "end": {"hydrogen_is": "a hydroxyl", "hydrogen": [{"nearest_O_Å": 0.975, "next_O_Å": 2.01, "between_those_O_Å": 2.74, "nearest_O's_metals": "Zn at 2.04 Å (4 O), In at 2.18 Å (6 O), Zn at 2.35 Å (5 O), In at 2.42 Å (5 O)", "Bader_charge_e": 0.58}]}, "end_over_the_start_eV": {"r²SCAN": 0.26, "HSE06": 0.19, "DD-PBE0": 0.19, "HISS": 0.12, "HSE06, relaxed": 0.18}, "barrier_eV": {"r²SCAN": 0.82, "HSE06": 0.8, "DD-PBE0": 0.8, "HISS": 0.83, "HSE06, relaxed": 0.8}, "barrier's_range_across_methods": {"eV": 0.04, "percent_of_their_mean": 5}, "zero-point_change_eV": -0.11, "rates": {"100 °C": {"prefactor_THz": 970.0, "log10_of_the_rate_per_second": {"r²SCAN": 3.9, "HSE06": 4.2, "DD-PBE0": 4.1, "HISS": 3.7, "HSE06, relaxed": 4.2}, "range_in_decades": 0.5, "H's_rate_over_D's": 2.9}, "250 °C": {"prefactor_THz": 410.0, "log10_of_the_rate_per_second": {"r²SCAN": 6.7, "HSE06": 6.9, "DD-PBE0": 6.9, "HISS": 6.6, "HSE06, relaxed": 6.9}, "range_in_decades": 0.4, "H's_rate_over_D's": 2.4}, "400 °C": {"prefactor_THz": 260.0, "log10_of_the_rate_per_second": {"r²SCAN": 8.3, "HSE06": 8.4, "DD-PBE0": 8.4, "HISS": 8.2, "HSE06, relaxed": 8.4}, "range_in_decades": 0.3, "H's_rate_over_D's": 2.1}}}, {"hop": "the proton moves to another O", "saddles_on_the_way": 1, "H_moves_Å": [1.73], "film's_change": {"furthest_move": "Zn by 1.33 Å", "move_over_0.5_Å": "4 Zn, 1 O and 1 In", "bonds_broken": "1 In–O and 5 Zn–O", "bonds_made": "4 Zn–O"}, "saddle": {"its_unstable_mode_moves_most": "H", "hydrogen": [{"nearest_O_Å": 1.11, "next_O_Å": 1.37, "between_those_O_Å": 2.45, "nearest_O's_metals": "Zn at 2.03 Å (4 O), Zn at 2.17 Å (4 O), In at 2.17 Å (5 O), In at 2.55 Å (6 O)", "Bader_charge_e": 0.59}], "atoms_within_3.5_Å_of_the_moving_H_xyz": "H 0.00 0.00 0.00; O 0.82 0.36 -0.66; O -0.76 -0.27 1.11; Zn -0.92 -0.02 -1.91; In 1.27 -0.11 1.81; In 0.55 2.44 -0.09; O -1.40 1.74 -1.17; Zn -0.60 -2.29 0.90; O -0.04 -2.73 -0.90; Zn 1.84 -0.33 -2.28; O 1.88 1.94 1.56; O 1.27 -2.15 1.98; O -2.34 -1.27 -1.96; O 0.23 -0.29 -3.44", "imaginary_wavenumber_cm⁻¹": 359}, "end": {"hydrogen_is": "a hydroxyl", "hydrogen": [{"nearest_O_Å": 0.975, "next_O_Å": 2.1, "between_those_O_Å": 2.74, "nearest_O's_metals": "Zn at 2.01 Å (4 O), In at 2.19 Å (5 O), In at 2.38 Å (6 O)", "Bader_charge_e": 0.59}]}, "end_over_the_start_eV": {"r²SCAN": 0.67, "HSE06": 0.66, "DD-PBE0": 0.66, "HISS": 0.63}, "barrier_eV": {"r²SCAN": 1.02, "HSE06": 0.97, "DD-PBE0": 0.98, "HISS": 0.94, "HSE06, relaxed": 0.97}, "barrier's_range_across_methods": {"eV": 0.08, "percent_of_their_mean": 8}, "zero-point_change_eV": -0.06, "rates": {"100 °C": {"prefactor_THz": 50.0, "log10_of_the_rate_per_second": {"r²SCAN": 0.0, "HSE06": 0.6, "DD-PBE0": 0.5, "HISS": 1.0, "HSE06, relaxed": 0.6}, "range_in_decades": 1.0, "H's_rate_over_D's": 2.7}, "250 °C": {"prefactor_THz": 26.0, "log10_of_the_rate_per_second": {"r²SCAN": 3.6, "HSE06": 4.1, "DD-PBE0": 4.0, "HISS": 4.4, "HSE06, relaxed": 4.0}, "range_in_decades": 0.7, "H's_rate_over_D's": 2.1}, "400 °C": {"prefactor_THz": 18.0, "log10_of_the_rate_per_second": {"r²SCAN": 5.6, "HSE06": 6.0, "DD-PBE0": 5.9, "HISS": 6.2, "HSE06, relaxed": 6.0}, "range_in_decades": 0.6, "H's_rate_over_D's": 1.8}}, "notes": ["At the end, relaxing in HSE06 led to another structure, with a move of 0.9 Å, so that has no value."]}, {"hop": "the proton moves to another O", "saddles_on_the_way": 1, "H_moves_Å": [3.33], "film's_change": {"furthest_move": "O by 0.50 Å", "bonds_broken": "2 Zn–O"}, "saddle": {"its_unstable_mode_moves_most": "H", "hydrogen": [{"nearest_O_Å": 1.204, "next_O_Å": 1.21, "between_those_O_Å": 2.39, "nearest_O's_metals": "Zn at 2.11 Å (4 O), Zn at 2.19 Å (6 O), In at 2.21 Å (6 O), In at 2.57 Å (5 O)", "Bader_charge_e": 0.58}], "atoms_within_3.5_Å_of_the_moving_H_xyz": "H 0.00 0.00 0.00; O 0.80 0.88 -0.23; O -1.02 -0.63 0.19; Zn 1.67 -1.04 -0.45; In -1.44 1.27 0.96; Zn -1.75 -0.17 -1.60; O 0.95 -2.54 0.55; Zn -0.97 -2.33 1.14; Zn 1.00 1.25 -2.38; O -2.32 1.57 -0.93; O -0.53 0.25 -3.06; O 1.86 -1.03 -2.29; O 3.06 -0.59 0.83; In 2.87 1.45 0.29; O -0.63 0.12 3.40", "imaginary_wavenumber_cm⁻¹": 801}, "end": {"hydrogen_is": "a hydroxyl", "hydrogen": [{"nearest_O_Å": 0.967, "next_O_Å": 2.04, "between_those_O_Å": 2.72, "nearest_O's_metals": "Zn at 2.02 Å (4 O), Zn at 2.07 Å (4 O), In at 2.18 Å (5 O)", "Bader_charge_e": 0.53}]}, "end_over_the_start_eV": {"r²SCAN": 0.63, "HSE06": 0.64, "DD-PBE0": 0.63, "HISS": 0.58, "HSE06, relaxed": 0.62}, "barrier_eV": {"r²SCAN": 1.04, "HSE06": 0.99, "DD-PBE0": 1.0, "HISS": 0.95, "HSE06, relaxed": 0.99}, "barrier's_range_across_methods": {"eV": 0.08, "percent_of_their_mean": 8}, "zero-point_change_eV": -0.07, "rates": {"100 °C": {"prefactor_THz": 180.0, "log10_of_the_rate_per_second": {"r²SCAN": 0.2, "HSE06": 0.9, "DD-PBE0": 0.7, "HISS": 1.4, "HSE06, relaxed": 0.9}, "range_in_decades": 1.1, "H's_rate_over_D's": 4.4}, "250 °C": {"prefactor_THz": 69.0, "log10_of_the_rate_per_second": {"r²SCAN": 3.9, "HSE06": 4.3, "DD-PBE0": 4.2, "HISS": 4.7, "HSE06, relaxed": 4.3}, "range_in_decades": 0.8, "H's_rate_over_D's": 2.9}, "400 °C": {"prefactor_THz": 42.0, "log10_of_the_rate_per_second": {"r²SCAN": 5.9, "HSE06": 6.2, "DD-PBE0": 6.1, "HISS": 6.5, "HSE06, relaxed": 6.2}, "range_in_decades": 0.6, "H's_rate_over_D's": 2.3}}}]}, {"charge": "−1", "start": {"hydrogen_is": "H on metal", "hydrogen": [{"nearest_O_Å": 2.552, "its_metals": "In at 1.92 Å (5 O), In at 2.04 Å (5 O)", "Bader_charge_e": -0.47}]}, "search": "22 relaxations at neighbouring places, 11 NEBs and 19 saddles", "ionising": "It can give electrons to the conduction band, as it becomes a hydroxyl. In r²SCAN the lowest such way found has its top 0.96 eV over the start. That is only an upper bound, and has no rate, since the band lies well over its true edge at this k-point.", "hops": [{"hop": "H moves among the metals", "saddles_on_the_way": 1, "H_moves_Å": [2.3], "film's_change": {"furthest_move": "O by 1.25 Å", "move_over_0.5_Å": "2 O and 1 Zn", "bonds_broken": "1 In–O and 2 Zn–O", "bonds_made": "3 Zn–O"}, "saddle": {"its_unstable_mode_moves_most": "H", "hydrogen": [{"nearest_O_Å": 2.28, "its_metals": "In at 1.72 Å (4 O), In at 1.88 Å (5 O)", "Bader_charge_e": -0.37}], "atoms_within_3.5_Å_of_the_moving_H_xyz": "H 0.00 0.00 0.00; In -1.35 -0.55 -0.91; In 0.27 0.31 1.84; O 0.62 -0.48 -2.14; O 2.14 0.44 0.78; O -1.15 1.81 1.19; O -0.89 -1.45 2.02; Zn -0.82 2.79 -0.36; In 2.60 -0.11 -1.44; O -3.05 -0.45 0.29; O -1.27 -2.46 -1.67; Zn 0.88 -2.42 -2.00", "imaginary_wavenumber_cm⁻¹": 208}, "end": {"hydrogen_is": "H on metal", "hydrogen": [{"nearest_O_Å": 2.288, "its_metals": "Zn at 1.70 Å (3 O), In at 1.76 Å (4 O), In at 2.39 Å (5 O)", "Bader_charge_e": -0.4}]}, "end_over_the_start_eV": {"r²SCAN": 0.42, "HSE06": 0.42, "DD-PBE0": 0.42, "HISS": 0.45, "HSE06, relaxed": 0.42}, "barrier_eV": {"r²SCAN": 0.78, "HSE06": 0.75, "DD-PBE0": 0.75, "HISS": 0.78, "HSE06, relaxed": 0.76}, "barrier's_range_across_methods": {"eV": 0.03, "percent_of_their_mean": 4}, "zero-point_change_eV": 0.01, "rates": {"100 °C": {"prefactor_THz": 4.7, "log10_of_the_rate_per_second": {"r²SCAN": 2.1, "HSE06": 2.5, "DD-PBE0": 2.5, "HISS": 2.1, "HSE06, relaxed": 2.4}, "range_in_decades": 0.5, "H's_rate_over_D's": 0.9}, "250 °C": {"prefactor_THz": 6.1, "log10_of_the_rate_per_second": {"r²SCAN": 5.2, "HSE06": 5.6, "DD-PBE0": 5.5, "HISS": 5.2, "HSE06, relaxed": 5.4}, "range_in_decades": 0.3, "H's_rate_over_D's": 1.0}, "400 °C": {"prefactor_THz": 6.9, "log10_of_the_rate_per_second": {"r²SCAN": 7.0, "HSE06": 7.2, "DD-PBE0": 7.2, "HISS": 7.0, "HSE06, relaxed": 7.1}, "range_in_decades": 0.3, "H's_rate_over_D's": 1.0}}}, {"hop": "H moves among the metals", "saddles_on_the_way": 1, "H_moves_Å": [3.81], "film's_change": {"furthest_move": "O by 1.50 Å", "move_over_0.5_Å": "1 O and 1 Zn", "bonds_broken": "1 Zn–O"}, "saddle": {"its_unstable_mode_moves_most": "H", "hydrogen": [{"nearest_O_Å": 2.334, "its_metals": "Zn at 1.68 Å (3 O), Zn at 1.73 Å (4 O), In at 2.30 Å (5 O)", "Bader_charge_e": -0.44}], "atoms_within_3.5_Å_of_the_moving_H_xyz": "H 0.00 0.00 0.00; Zn -0.84 0.76 1.24; Zn 0.44 -1.43 -0.87; In 0.34 1.88 -1.28; O 0.60 0.00 -2.26; O 0.39 -2.12 1.01; O -1.49 1.90 -0.23; O 0.86 1.08 2.06; O -2.24 -0.11 2.21; O 2.42 -1.70 -1.35; O -0.93 -2.55 -1.88; In -1.41 -2.13 2.13; Zn 2.64 0.04 -2.30", "imaginary_wavenumber_cm⁻¹": 232}, "end": {"hydrogen_is": "H on metal", "hydrogen": [{"nearest_O_Å": 2.435, "its_metals": "Zn at 1.68 Å (3 O), Zn at 2.12 Å (4 O), In at 2.23 Å (5 O)", "Bader_charge_e": -0.45}]}, "end_over_the_start_eV": {"r²SCAN": 0.02, "HSE06": -0.01, "DD-PBE0": -0.01, "HISS": -0.03, "HSE06, relaxed": 0.0}, "barrier_eV": {"r²SCAN": 1.03, "HSE06": 1.11, "DD-PBE0": 1.12, "HISS": 1.2, "HSE06, relaxed": 1.12}, "barrier's_range_across_methods": {"eV": 0.17, "percent_of_their_mean": 15}, "zero-point_change_eV": -0.01, "rates": {"100 °C": {"prefactor_THz": 5.3, "log10_of_the_rate_per_second": {"HSE06": -2.3, "DD-PBE0": -2.4, "HISS": -3.5, "HSE06, relaxed": -2.5}, "range_in_decades": 1.2, "H's_rate_over_D's": 1.1}, "250 °C": {"prefactor_THz": 5.9, "log10_of_the_rate_per_second": {"HSE06": 2.0, "DD-PBE0": 1.9, "HISS": 1.2, "HSE06, relaxed": 1.9}, "range_in_decades": 0.8, "H's_rate_over_D's": 1.1}, "400 °C": {"prefactor_THz": 6.2, "log10_of_the_rate_per_second": {"HSE06": 4.5, "DD-PBE0": 4.4, "HISS": 3.8, "HSE06, relaxed": 4.4}, "range_in_decades": 0.6, "H's_rate_over_D's": 1.1}}, "notes": ["At the saddle, in r²SCAN, the highest filled level lies over the conduction edge or within 0.3 eV of it, so in a larger cell the band may take its electrons."]}]}], "note_on_the_runs": "A run of rough relaxations has up to four, with the time of all and the steps of the longest.", "run_times": ["rough r²SCAN relaxations of a search, in our DFT code, 11 runs (157 atoms): 269 to 1,019 s each on 4 vCPUs (AMD EPYC, Intel Xeon).", "rough r²SCAN bands, with their saddles and descents, in our DFT code, 31 runs (157 atoms): 110 to 2,594 s each on 8 vCPUs (AMD EPYC, Intel Xeon).", "rough r²SCAN bands, with their saddles and descents, in our DFT code, 17 runs (157 atoms): 170 to 4,824 s each on 4 vCPUs (AMD EPYC, Intel Xeon).", "a rough r²SCAN saddle and its descents, in our DFT code (157 atoms): 383 s on 4 vCPUs (AMD EPYC 9755).", "r²SCAN saddle search and single point, in our DFT code, 7 runs (157 atoms): 176 to 710 s each on 8 vCPUs (AMD EPYC, AMD EPYC 9755, Intel Xeon).", "single points in HSE06, DD-PBE0, HISS, with the search for lower states, in our DFT code, 12 runs (157 atoms): 36 to 92 s each on one H100.", "HSE06 saddle search and single point, in our DFT code, 6 runs (157 atoms): 25 to 34 s each on one H100.", "r²SCAN relaxation and single point, in our DFT code, 6 runs (157 atoms): 139 to 272 s each on 8 vCPUs (AMD EPYC, AMD EPYC 9755, Intel Xeon).", "HSE06 relaxation and single point, in our DFT code, 6 runs (157 atoms): 20 to 32 s each on one H100.", "the whole cell's rough r²SCAN force constants, by finite differences, in our DFT code, 8 runs (157 atoms): 150 to 181 s each on one H100."]}